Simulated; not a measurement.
{"formula": "CaY2Ge4O12", "space_group": "Cmme", "property": "electronic permittivity and Born charges", "method": {"name": "HSE06 perturbation theory, with the ions held, on the structure from r²SCAN", "program": "dft", "known_error": "In our tests of HSE06 on 19 crystals without moments, the electronic permittivity was typically 2% from the measured one, and at worst 35% too low."}, "notes": ["The indices and the reflectance, at normal incidence, hold well below the gap and above the vibrations, and the polarisability is by Clausius and Mossotti's relation. A single permittivity is a mean over directions, and the single index and the reflectance follow from the mean electronic permittivity. The principal indices are listed lowest first, and the birefringence is their spread.", "Tensors have x along a and y in the plane of a and b, and a Born tensor is that of the atom at its site's listed position, with a row for each direction of the field. An element's sites are numbered in the structure's order.", "The structure's stability wasn't tested in HSE06.", "The remaining notes are on the crystal's structure and ground state.", "The gap in r²SCAN is typically 20 to 30% too narrow, by our tests."], "caution": "Some of these results are doubtful; see the notes after them.", "values": {"electronic_permittivity": 3.15, "refractive_index": 1.78, "principal_refractive_indices": [1.771, 1.773, 1.783], "birefringence": 0.012, "reflectance_below_the_gap": 0.078, "electronic_polarisability_Å3_per_formula_unit": 25.4, "electronic_permittivity_tensor": [[3.14, 0, 0], [0, 3.18, 0], [0, 0, 3.13]], "born_charges_e": [{"site": "Ca", "mean": 2.48, "tensor": [[2.7, 0, 0], [0, 2.09, 0.19], [0, 0.03, 2.66]]}, {"site": "Y1", "mean": 3.92, "tensor": [[3.88, 0, 0], [0, 4.02, 0], [0, 0, 3.86]]}, {"site": "Y2", "mean": 3.87, "tensor": [[3.14, 0, 0.38], [0, 4.1, 0], [0.17, 0, 4.39]]}, {"site": "Ge", "mean": 3.43, "tensor": [[3.64, 0.16, -0.21], [0.23, 3.54, -0.11], [0.26, 0.13, 3.12]]}, {"site": "O1", "mean": -1.91, "tensor": [[-3.03, 0, 0], [0, -1.31, 0.16], [0, 0.14, -1.39]]}, {"site": "O2", "mean": -1.97, "tensor": [[-1.46, 0, 0.38], [0, -2.83, 0], [0.32, 0, -1.64]]}, {"site": "O3", "mean": -1.97, "tensor": [[-1.91, 0.07, 0.21], [0.03, -1.95, -0.59], [0.17, -0.57, -2.05]]}, {"site": "O4", "mean": -2.09, "tensor": [[-1.91, -0.21, -0.72], [-0.12, -2.07, -0.08], [-0.72, -0.22, -2.29]]}]}, "structure": {"cell": {"a": 14.159, "b": 14.182, "c": 5.071}, "sites": [["Ca", "4c", 0, 0, 0], ["Y", "4a", 0.25, 0, 0], ["Y", "4e", 0.25, 0.25, 0], ["Ge", "16o", 0.1141, 0.1356, 0.4959], ["O", "8m", 0, 0.1304, 0.6478], ["O", "8n", 0.126, 0.25, 0.336], ["O", "16o", 0.1224, 0.0546, 0.2465], ["O", "16o", 0.1927, 0.1347, 0.7572]], "relaxed_in": "r²SCAN", "starting_structure": "a calculated one from the Materials Project"}, "ground_state": {"method": "r²SCAN", "program": "dft", "energy_above_hull_meV_per_atom": 14, "magnetic_order": "none"}, "notes_on_the_results": {"notes": ["Those differ slightly, which adds to the error of any difference between the runs, and can by itself fail a check.", "The field's k-mesh was a little too coarse. So HSE06's response is corrected by two thirds of the change that r²SCAN shows from that mesh to a converged one, since HSE06's electronic permittivity changed by about that share in our tests. Uncorrected, the mean electronic permittivity is 3.12."]}, "run_times": {"this_property": ["HSE06 single point (38 atoms, 4 k-points): 8 s on 16 vCPUs (AMD EPYC).", "HSE06 DFPT permittivity and Born charges with their ground state (38 atoms, 4 k-points): 9.9 min on 16 vCPUs (Intel Xeon).", "r²SCAN DFPT permittivity and Born charges with their ground state (38 atoms, 4 k-points): 2.8 min on 16 vCPUs (Intel Xeon).", "r²SCAN DFPT permittivity and Born charges with their ground state (38 atoms, 24 k-points, further k-points of its own for the field's response): 33 s on 16 vCPUs (AMD EPYC).", "Together these used 3.6 vCPU-hours."]}}